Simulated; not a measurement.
{"film": "amorphous In–Zn oxide (In:Zn = 1:1)", "defect": "one added Cl", "series": "Added Cl atoms in amorphous In–Zn oxide (In:Zn = 1:1), from site to site", "method": "Plane-wave PAW DFT in our DFT code, at the one k-point (¼, ¼, ¼) and at the film's own fixed lattice. r²SCAN found the structures, with the middle of a smooth cutoff at 330 eV in the searches and then at 540 eV. HSE06, DD-PBE0 and HISS are single points at those structures, at 510 eV. DD-PBE0 has 1/ε∞ = 0.248 of exact exchange, by the film's calculated ε∞, and HISS is a double range-separated hybrid. An even number of electrons was relaxed without spin, and then tested for a lower magnetic state in r²SCAN, but not in the hybrids. \"HSE06, relaxed\" is no single point, but has each structure converged again in HSE06. At each charge DFT relaxed starting structures about the site. Where a first round of those gave a form of the wanted sort, with an even number of electrons, a learned potential proposed more. The lowest form of that sort was taken, which needn't be the lowest in the cell. Where hops were searched, it then settled, step by step, into any lower minimum that it reaches with its charge kept, either over less than 0.2 eV or, if that minimum is no hop away, by a way no higher than its lowest hop. The film wasn't annealed about it. Only the ion Cl⁻ was searched, between the film's atoms or in the place of an O that it pushes out. The first starts lay within about 3.5 Å of the chosen O, and were followed wherever they relaxed to. A formation energy has the Fermi level at the same method's conduction edge, counts Cl from ½Cl₂ at rest, and has Kumagai and Oba's correction for a charge's images. The edges are from a 2×2×2 mesh through Γ. Electrons that spread over more than a quarter of the atoms are the band's, and give no value. Atoms' charges and spins, lengths and harmonic wavenumbers are r²SCAN's, the last with all but the defect's own atoms held. A free energy adds the ideal gases, those atoms' modes and an O₂'s spin states, less the chosen O's three modes for each O of the film that those atoms include or replace, and no other change in the film's vibrations or edges. To see whether the glass itself had relaxed, each of r²SCAN's forms was undone and relaxed, which can miss a gain. A form one hop away wasn't, and may include one. It's the end of a hop that was recorded, and others may end lower. In, Ga and Zn count as bonded to O, F or N within 2.65, 2.35 and 2.5 Å, and to Cl within 0.35 more. Two anions are bonded within 2.1 Å, or 2.3 with Cl. A metal's count of O leaves out an added O₂. Its bond to O is broken or made if it passes that length by 0.15 Å on both sides. Coordinates are in Å from the middle of the defect's anions, or from the O that has most of a lone hole, as are a form's distances to the chosen site and to other forms. The film's change leaves out any atom that is added or taken out, with its bonds.", "film's_making": "The film is modelled by 7 cubic, periodic and stoichiometric cells of 162 atoms, with no surface and no hydrogen of their own. A learned potential cooled each from a melt, at 10 K/ps from 1,900 to 700 K, at no pressure. 5 more of this film's cells were dropped for beginning to crystallise. r²SCAN relaxed the cells to zero pressure, though a cube keeps a shear stress of about 1 GPa, and aged them: it put a vacancy (neutral, and +2) or a proton at each O, or a hydride beside each metal atom, relaxed, undid that and relaxed again, and kept any form that was over 0.04 eV lower with no O–O or metal–metal bond. A wider search can still find lower ones. A sputtered or ALD film isn't made so, and its structure may differ.", "known_errors": "At 30 sites of ten such defects in three compositions, r²SCAN's search was repeated with up to twice the starts and other random shakes. Of their 55 forms, 51 kept their energy within 0.05 eV. The other four differed by 0.3 to 0.5 eV (20 to 35% of r²SCAN's mean gap), two each way, so a search can miss a lower form. In cells four times as large, relaxed again in r²SCAN at the lower cutoff and with no new search, 55 formation energies moved by 0.13 eV, and 39 levels by 0.12 (root mean squares; both about 9% of that gap). Those of charged added O, of two holes and of two trapped electrons moved by up to 0.5. At the same structures, 16 r²SCAN levels differed in VASP by 0.04 eV, and 47 formation energies by 0.08 (root mean squares; 3 and 6% of that gap).", "lab_check": "No energy or level of this defect in an amorphous film was compared with a measurement, so those and their trends with composition are unchecked. In crystals, the enthalpies of making ZnCl₂, GaCl₃ and InCl₃ from their metals' oxides and Cl₂, with O₂ given off, were compared with measured ones, at 298 K and with r²SCAN's harmonic modes. HSE06's were 0.06 eV off for each Cl (a root mean square; 25% of these small enthalpies), within our bar of 0.2 eV, r²SCAN's 28%, DD-PBE0's 24% and HISS's 9%. HSE06's changes between metals were off by 12% of the measured changes, within our bar of 50%. None has dispersion, which would lower these open crystals, so errors may cancel there. HSE06's gap of amorphous InGaZnO₄ is 21% under measured ones, and DD-PBE0's and HISS's are 8 to 9% over.", "cell": {"atoms": "In36 Zn36 O90", "side_Å": 12.77, "film's_density_g/cm³": 6.32}, "site": "cell 2, site 135, an O that was chosen at random, apart from its cell's others", "cell's_gap_eV": {"r²SCAN": 0.89, "HSE06": 2.0, "DD-PBE0": 2.66, "HISS": 2.88, "HSE06, relaxed": 2.04}, "calculated_static_permittivity_in_the_correction": 14.6, "charges": [{"charge": "−1", "starting_structures": "45", "it_is": "a chloride ion", "its_anions": [{"atom": "Cl", "its_metals_(and_how_many_O_each_has)": "In at 2.59 Å (5 O), Zn at 2.73 Å (4 O), Zn at 2.74 Å (4 O), In at 2.85 Å (4 O)", "Bader_charge_e": -0.7}], "from_the_chosen_site_Å": 4.49, "film's_change": {"furthest_move": "O by 0.57 Å", "move_over_0.5_Å": "1 O and 1 Zn", "bonds_broken": "1 Zn–O"}, "atoms_within_3.5_Å_xyz": "Cl 0.00 0.00 0.00; In 1.09 -2.35 0.06; Zn -2.21 -1.60 -0.08; Zn 1.63 -0.02 -2.20; In -2.21 1.57 0.87; O -1.50 2.26 -0.96; O 1.87 1.26 1.84; O -2.45 -0.53 1.55; Zn -0.94 -1.28 2.53; O 0.83 -2.03 2.06; Zn -1.73 0.83 -2.32; O 1.74 1.91 -1.62; O -0.22 -0.14 -3.08; O -0.85 -2.81 -1.06; O 1.97 -1.84 -1.75; Zn 2.31 -0.58 2.27; Zn 0.35 1.88 2.76; O -2.86 -0.70 -1.65", "its_own_atoms'_wavenumbers_cm⁻¹": [243, 192, 179], "formation_energy_eV": {"r²SCAN": -0.66, "HSE06": -0.53, "DD-PBE0": -0.85, "HISS": -1.16, "HSE06, relaxed": -0.56}, "of_which_the_images'_correction_in_r²SCAN_eV": 0.08, "to_add_for_a_free_energy_eV": {"against": "1 bar of Cl₂", "100 °C": 0.35}}], "note_on_the_runs": "A run of rough relaxations has up to four, with the time of all and the steps of the longest.", "run_times": ["rough r²SCAN relaxations of a search, in our DFT code, 13 runs (162 to 163 atoms): 53 to 872 s each on 4 vCPUs (AMD EPYC).", "relaxations with a learned potential, and not DFT (163 atoms): 7 s on one shared H100.", "r²SCAN relaxation and single point, in our DFT code, 3 runs (162 to 163 atoms): 249 to 468 s each on 8 vCPUs (AMD EPYC, AMD EPYC 9755).", "single points in HSE06, DD-PBE0, HISS, with the search for lower states, in our DFT code (163 atoms): 37 s on one H100.", "HSE06 relaxation and single point, in our DFT code (163 atoms): 26 s on one H100.", "r²SCAN force constants by finite differences, in our DFT code, 2 runs (162 to 163 atoms): 191 to 284 s each on 8 vCPUs (AMD EPYC, AMD EPYC 9755).", "the molecule Cl₂ in each method, with its modes, in our DFT code (2 atoms): 231 s on 8 vCPUs (Intel Xeon).", "rough r²SCAN relaxations of a search, in our DFT code (162 atoms): 50 s on 8 vCPUs (AMD EPYC).", "single points in HSE06, DD-PBE0, HISS, with the search for lower states, in our DFT code (162 atoms): 70 s on one H200.", "HSE06 relaxation and single point, in our DFT code (162 atoms): 29 s on one H200.", "single points in r²SCAN, HSE06, DD-PBE0, HISS, with the search for lower states, in our DFT code (162 atoms): 122 s on one H200.", "single points in HSE06, with the search for lower states, in our DFT code (162 atoms): 38 s on one H200."]}